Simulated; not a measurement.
{"formula": "TiPt4Zn3", "space_group": "Pmma", "property": "optical response and colour of a metal", "method": {"name": "r²SCAN", "program": "dft", "known_error": "In our tests on 21 metals, its reflectance near 633 nm missed the measured one by 4 percentage points in the median, but by 19 to 28 in copper, TiN and AuAl₂, and in an earlier test by 38 in VN."}, "notes": ["The spectrum is that of independent particles, without local fields or spin–orbit coupling. The free electrons' damping isn't calculated, but taken as 0.1 eV. The transitions between bands are smeared by 0.1 eV, and their lifetimes, which would smooth peaks and dips, are left out.", "A reflectance is a flat surface's at normal incidence, and the colour is that of its mirror reflection in daylight. They and ε are means over polarisations. The film is free-standing and has that mean ε, and the sunlight is AM1.5G. The sphere is far smaller than the wavelength, and a value for a range is a mean over photon energy.", "The lowest plasmon is taken as the first energy at which ε₁ rises through zero with an ε₂ under 2, or under 5 if that zero is sharp. The strongest peak of energy loss can lie far higher. Over 8 eV ε₁ often grazes zero, so the plasmon can be many eV wide, and another zero could have counted. Its energy hasn't been tested against measurement."], "structure": {"cell": {"a": 8.975, "b": 5.642, "c": 4.582}, "sites": [["Ti", "2a", 0, 0, 0], ["Pt", "4h", 0, 0.252, 0.5], ["Pt", "4k", 0.25, 0.253, 0.0933], ["Zn", "2b", 0, 0.5, 0], ["Zn", "2e", 0.25, 0, 0.5919], ["Zn", "2f", 0.25, 0.5, 0.5934]], "relaxed_in": "r²SCAN", "starting_structure": "a calculated one from the Alexandria database"}, "values": {"unscreened_plasma_energy_of_free_electrons_eV": 4.08, "least_unscreened_plasma_energy_over_polarisations_eV": 3.52, "polarisation_of_plasmon_and_onset": "along a", "lowest_plasmon_eV": 13.29, "interband_onset_eV": null, "reflectance_percent": {"450 nm": 53, "550 nm": 53, "633 nm": 54, "650 nm": 55}, "permittivity_at_633_nm": {"ε1": 0.76, "ε2": 21}, "interband_ε2": {"0.5 eV": 33, "0.75 eV": 40, "1 eV": 44, "1.25 eV": 46, "1.5 eV": 31, "2 eV": 21, "3 eV": 18, "5 eV": 8.2}, "colour_CIELAB": {"L*": 78, "a*": 0, "b*": 0, "C*": 0}, "sunlight_absorbed_by_an_opaque_piece_percent": 41, "daylight_through_a_10_nm_film_percent": 21, "width_of_hyperbolic_range_eV": 0.0, "absorption_of_a_small_sphere_in_water_um2_per_um3": {"400 to 700 nm": 12, "700 to 1350 nm": 4.0}, "mean_interband_ε2_from_800_to_2500_nm": 40}, "ground_state": {"method": "r²SCAN", "program": "dft", "energy_above_hull_meV_per_atom": 12, "magnetic_order": "none"}, "notes_on_the_results": {"notes": ["The free electrons' plasma energy is 4.08 eV (4.4 along a, 3.5 along b and 4.3 along c). The plasmon is given for light polarised along a, where the crystal conducts best. That polarisation's ε₁ first rises through zero at 0.64 eV, but with an ε₂ of 44 that is too damped to count as a plasmon. The lowest zero that is sharp, or has little loss, is the plasmon at 13.29 eV.", "Up to 8 eV, the mean ε₂ of the transitions between bands has a local peak of 49 at 1.2 eV. For light polarised along a, the ε₂ of the transitions between bands is already over 1 at 0.3 eV, the lowest energy that is looked at, so no onset is given. A clear window, in which it stays under 1 just above the plasmon, is looked for only where the plasmon lies under 5 eV.", "At 633 nm, by axis, ε is −1.1 + 22i along a, 4.1 + 20i along b and −0.71 + 20i along c. Depending on the polarisation, it reflects 56% along a, 51% along b and 55% along c, a contrast of 5 points.", "The absorption of a small sphere of it in water has no strong, clear peak between 0.5 and 5 eV, but rises to 63 μm² per μm³ by 5 eV. The sphere's plasmon needs ε₁ near −3.5 and a small ε₂.", "From 1.20 eV to 2.04 eV, ε₁ is negative for one polarisation and positive for another, and that is the widest of several such stretches. But to count as hyperbolic it has to be larger in size than ε₂ in both, and no such range is 0.05 eV wide. Within that stretch it comes nearest at 1.85 eV, where ε is −3.1 + 23i along a, 2.8 + 21i along b and −2.8 + 22i along c."]}, "run_times": {"this_property": ["r²SCAN single point with independent-particle optics (16 atoms, 280 k-points, 140-point k-mesh for the optics, 244 bands, k·p interpolation between the k-points): 7.1 min on 4 vCPUs (AMD EPYC 7R13)."]}}